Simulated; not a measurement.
{"series": "Ions by the loss of Cl from IrH₄₋ₙClₙ, in the gas", "what_changes": "the number of H ligands that Cl replaces, n", "about": "These values are gathered from the members' own records, and the series may have further members that aren't given here. A pair of members is compared in the methods that have both. The methods disagree on it if two put it in opposite orders, each by more than any stated margin, and it's otherwise too close to tell if one is within that margin. Signs are counted likewise. A percentage is null where the mean size is within the margin. Agreement between methods doesn't show that they're right.", "quantities": [{"quantity": "the threshold at 0 K of dissociative attachment, with the electron on what is lost, in eV", "methods_and_checks": ["A threshold is the least energy that an electron has to bring for the parts at rest, with no barrier or resonance calculated, and a negative one means that the step gives out energy. Single points in PySCF, in a triple-zeta basis with diffuse functions (quadruple zeta for CCSD(T)), on ωB97X-D3(BJ) structures, with a shared spin–orbit shift and, unless the value is vertical, zero-point energy. A member may never have been made. Each ion has the lowest form that any start reached. Other isomers weren't searched for, and may lie lower. Thresholds of attachment aren't checked against measurements."], "members": [{"member": "e⁻ + IrH2Cl2 → IrH2Cl + Cl⁻", "ωB97M-V": -0.21, "PBE0-D3(BJ)": 0.0, "r²SCAN-D4": 0.11, "B2GP-PLYP-D3(BJ)": -0.11, "CCSD(T)": -0.18}, {"member": "e⁻ + IrHCl3 → IrHCl2 + Cl⁻", "ωB97M-V": -1.25, "PBE0-D3(BJ)": -1.06, "r²SCAN-D4": -1.01, "B2GP-PLYP-D3(BJ)": -1.06, "CCSD(T)": -1.22}, {"member": "e⁻ + IrCl4 → IrCl3 + Cl⁻", "ωB97M-V": -1.5, "PBE0-D3(BJ)": -1.17, "r²SCAN-D4": -0.94, "B2GP-PLYP-D3(BJ)": -1.25, "CCSD(T)": -1.36}], "agreement": {"margin": 0.05, "all methods": {"on_each_member's_sign": {"agree": 2, "disagree": 1}, "on_each_pair's_order": {"agree": 2, "disagree": 1}}, "PBE0-D3(BJ) against ωB97M-V": {"on_each_member's_sign": {"agree": 2, "disagree": 0, "too_close_to_tell": 1}, "on_each_pair's_order": {"agree": 3, "disagree": 0}, "mean_difference": 0.243, "mean_absolute_difference_as_percent_of_the_mean_size": 24.7, "mean_absolute_difference_in_changes_between_members_as_percent_of_their_mean_size": 10.9}, "r²SCAN-D4 against ωB97M-V": {"on_each_member's_sign": {"agree": 2, "disagree": 1}, "on_each_pair's_order": {"agree": 2, "disagree": 1}, "mean_difference": 0.373, "mean_absolute_difference_as_percent_of_the_mean_size": 37.8, "mean_absolute_difference_in_changes_between_members_as_percent_of_their_mean_size": 24.8}, "B2GP-PLYP-D3(BJ) against ωB97M-V": {"on_each_member's_sign": {"agree": 3, "disagree": 0}, "on_each_pair's_order": {"agree": 3, "disagree": 0}, "mean_difference": 0.18, "mean_absolute_difference_as_percent_of_the_mean_size": 18.2, "mean_absolute_difference_in_changes_between_members_as_percent_of_their_mean_size": 11.6}, "CCSD(T) against ωB97M-V": {"on_each_member's_sign": {"agree": 3, "disagree": 0}, "on_each_pair's_order": {"agree": 3, "disagree": 0}, "mean_difference": 0.0667, "mean_absolute_difference_as_percent_of_the_mean_size": 6.8, "mean_absolute_difference_in_changes_between_members_as_percent_of_their_mean_size": 8.5}}}, {"quantity": "the threshold at 0 K of dissociative ionisation, in eV", "methods_and_checks": ["A threshold is the least energy that an electron has to bring for the parts at rest, with no barrier or resonance calculated, and a negative one means that the step gives out energy. Single points in PySCF, in a triple-zeta basis with diffuse functions (quadruple zeta for CCSD(T)), on ωB97X-D3(BJ) structures, with a shared spin–orbit shift and, unless the value is vertical, zero-point energy. A member may never have been made. Each ion has the lowest form that any start reached. Other isomers weren't searched for, and may lie lower. The check that follows covers only the members that are marked as within it. On 16 measured thresholds of dissociative ionisation (of halomethanes, three hydrides and three carbonyls), ωB97M-V is off by a mean of 0.25 eV (2.1%), which passes the limit of 3% that was set beforehand, as do its trends."], "members": [{"member": "e⁻ + IrH2Cl2 → IrH2Cl⁺ + Cl + 2 e⁻", "ωB97M-V": 12.49, "PBE0-D3(BJ)": 12.54, "r²SCAN-D4": 12.64, "B2GP-PLYP-D3(BJ)": 12.46, "CCSD(T)": 12.46}, {"member": "e⁻ + IrHCl3 → IrHCl2⁺ + Cl + 2 e⁻", "ωB97M-V": 12.1, "PBE0-D3(BJ)": 12.0, "r²SCAN-D4": 12.01, "B2GP-PLYP-D3(BJ)": 12.06, "CCSD(T)": 12.03}, {"member": "e⁻ + IrCl4 → IrCl3⁺ + Cl + 2 e⁻", "note": "The quartet of IrCl3⁺ lies too close to its doublet to be sure of its spin.", "ωB97M-V": 11.67, "PBE0-D3(BJ)": 11.73, "r²SCAN-D4": 11.82, "B2GP-PLYP-D3(BJ)": 11.52, "CCSD(T)": 11.59}], "agreement": {"margin": 0.05, "all methods": {"on_each_member's_sign": {"agree": 3, "disagree": 0}, "on_each_pair's_order": {"agree": 3, "disagree": 0}}, "PBE0-D3(BJ) against ωB97M-V": {"on_each_member's_sign": {"agree": 3, "disagree": 0}, "on_each_pair's_order": {"agree": 3, "disagree": 0}, "mean_difference": 0.00333, "mean_absolute_difference_as_percent_of_the_mean_size": 0.6, "mean_absolute_difference_in_changes_between_members_as_percent_of_their_mean_size": 19.5}, "r²SCAN-D4 against ωB97M-V": {"on_each_member's_sign": {"agree": 3, "disagree": 0}, "on_each_pair's_order": {"agree": 3, "disagree": 0}, "mean_difference": 0.07, "mean_absolute_difference_as_percent_of_the_mean_size": 1.1, "mean_absolute_difference_in_changes_between_members_as_percent_of_their_mean_size": 29.3}, "B2GP-PLYP-D3(BJ) against ωB97M-V": {"on_each_member's_sign": {"agree": 3, "disagree": 0}, "on_each_pair's_order": {"agree": 3, "disagree": 0}, "mean_difference": -0.0733, "mean_absolute_difference_as_percent_of_the_mean_size": 0.6, "mean_absolute_difference_in_changes_between_members_as_percent_of_their_mean_size": 14.6}, "CCSD(T) against ωB97M-V": {"on_each_member's_sign": {"agree": 3, "disagree": 0}, "on_each_pair's_order": {"agree": 3, "disagree": 0}, "mean_difference": -0.06, "mean_absolute_difference_as_percent_of_the_mean_size": 0.5, "mean_absolute_difference_in_changes_between_members_as_percent_of_their_mean_size": 6.1}}}, {"quantity": "the threshold at 0 K of dissociative attachment, with the electron on what remains, in eV", "methods_and_checks": ["A threshold is the least energy that an electron has to bring for the parts at rest, with no barrier or resonance calculated, and a negative one means that the step gives out energy. Single points in PySCF, in a triple-zeta basis with diffuse functions (quadruple zeta for CCSD(T)), on ωB97X-D3(BJ) structures, with a shared spin–orbit shift and, unless the value is vertical, zero-point energy. A member may never have been made. Each ion has the lowest form that any start reached. Other isomers weren't searched for, and may lie lower. Thresholds of attachment aren't checked against measurements."], "members": [{"member": "e⁻ + IrH2Cl2 → IrH2Cl⁻ + Cl", "ωB97M-V": 0.82, "PBE0-D3(BJ)": 1.06, "r²SCAN-D4": 1.23, "B2GP-PLYP-D3(BJ)": 0.87, "CCSD(T)": 0.8}, {"member": "e⁻ + IrHCl3 → IrHCl2⁻ + Cl", "ωB97M-V": -0.67, "PBE0-D3(BJ)": -0.36, "r²SCAN-D4": -0.14, "B2GP-PLYP-D3(BJ)": -0.5, "CCSD(T)": -0.67}, {"member": "e⁻ + IrCl4 → IrCl3⁻ + Cl", "note": "The quartet of IrCl3⁻ lies too close to its doublet to be sure of its spin.", "ωB97M-V": -1.47, "PBE0-D3(BJ)": -0.92, "r²SCAN-D4": -0.47, "B2GP-PLYP-D3(BJ)": -1.11, "CCSD(T)": -1.29}], "agreement": {"margin": 0.05, "all methods": {"on_each_member's_sign": {"agree": 3, "disagree": 0}, "on_each_pair's_order": {"agree": 3, "disagree": 0}}, "PBE0-D3(BJ) against ωB97M-V": {"on_each_member's_sign": {"agree": 3, "disagree": 0}, "on_each_pair's_order": {"agree": 3, "disagree": 0}, "mean_difference": 0.367, "mean_absolute_difference_as_percent_of_the_mean_size": 37.2, "mean_absolute_difference_in_changes_between_members_as_percent_of_their_mean_size": 13.5}, "r²SCAN-D4 against ωB97M-V": {"on_each_member's_sign": {"agree": 3, "disagree": 0}, "on_each_pair's_order": {"agree": 3, "disagree": 0}, "mean_difference": 0.647, "mean_absolute_difference_as_percent_of_the_mean_size": 65.5, "mean_absolute_difference_in_changes_between_members_as_percent_of_their_mean_size": 25.8}, "B2GP-PLYP-D3(BJ) against ωB97M-V": {"on_each_member's_sign": {"agree": 3, "disagree": 0}, "on_each_pair's_order": {"agree": 3, "disagree": 0}, "mean_difference": 0.193, "mean_absolute_difference_as_percent_of_the_mean_size": 19.6, "mean_absolute_difference_in_changes_between_members_as_percent_of_their_mean_size": 13.5}, "CCSD(T) against ωB97M-V": {"on_each_member's_sign": {"agree": 3, "disagree": 0}, "on_each_pair's_order": {"agree": 3, "disagree": 0}, "mean_difference": 0.0533, "mean_absolute_difference_as_percent_of_the_mean_size": 6.8, "mean_absolute_difference_in_changes_between_members_as_percent_of_their_mean_size": 8.7}}}]}